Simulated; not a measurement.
{"formula": "Zn2SnO4", "space_group": "P4_122", "property": "a dopant's or impurity's charge states, levels and formation energy", "of": {"defect": "Al on Sn's site"}, "series": ["Guests on Sn's site in Zn2SnO4 (P4_122)", "Al on Sn's site in different crystals"], "results": {"r²SCAN": {"method": {"name": "r²SCAN supercell at one k-point, searched from several starting structures in PBEsol, corrected for its size, and set against HSE06's band edges, with the energies of the states that are stable or nearly so from a larger supercell of 280 atoms", "program": "VASP 6.6.1 for the supercells and the alignment of the band edges, and our DFT code for the host's permittivities, gap in HSE06 and competing phases, with our own scripts for the search, the relaxations and the size correction", "known_error": "As it's run here, 23 levels of single acceptors were 0.20 eV from measured ones on average, or 48% of their mean depth, and mostly too deep. It gave no value for 1 more, which may be the harder ones. The tests of the method as it's run here weren't blind: the calculation, and our rules for which values count, were refined after results on those cases had been seen, though nothing was fitted to them. With earlier builds and no larger supercell, a blind test missed our pass mark on 15 acceptors, whose depths were 0.20 eV from measured ones on average (75% of the mean depth), and mostly too large. Formation energies were checked only for 8 interstitial 3d metals in Si, and were 0.43 eV (16%) from measured ones on average, and mostly too low.", "formation_energies": "They are VASP's, all raised by 0.18 eV, which is our DFT code's difference from it on single points at a charge of −1, each with its own elements. That is because VASP's PAW files here are lighter."}, "values": {"host_band_gap_in_HSE06_eV": 3.27, "stable_charges": [1, 0, -1], "transition_levels": [{"charges": "+1/0", "above_valence_band_eV": 0.53, "below_conduction_band_eV": 2.74}, {"charges": "0/-1", "above_valence_band_eV": 1.26, "below_conduction_band_eV": 2.01}], "formation_energy_with_fermi_level_at_valence_band_top_eV": {"+1": 1.29, "0": 1.82, "-1": 3.08}, "formation_energy_with_fermi_level_in_mid_gap_eV": 1.44, "growth_for_these_energies": {"favours_the_defect": "most", "chemical_potentials_from_elements_at_0_K_eV": {"Al": -6.85, "Sn": -3.41}, "in_equilibrium_with": ["the phases into which the crystal would decompose, in its place", "O₂ gas at 1000 K and 1 bar", "solid ZnO from the Materials Project", "solid SnO₂ from the Materials Project", "solid ZnAl₂O₄ from the Materials Project"]}, "unpaired_electrons": {"+1": 0, "0": 1, "-1": 0}, "further_charges_may_be_stable": true}, "bader_charges": {"method": "Bader's partition of r²SCAN's density in our DFT code, on VASP's structures and spins, in units of e. They are usually much smaller than formal charges.", "by_the_cell's_charge": {"+1": {"guest": 2.59, "atom_that_it_replaces": 2.53, "nearest_neighbours": [{"element": "O", "count": 6, "mean_charge": -1.21, "in_the_perfect_crystal": -1.31}]}, "0": {"guest": 2.59, "atom_that_it_replaces": 2.53, "nearest_neighbours": [{"element": "O", "count": 6, "mean_charge": -1.36, "in_the_perfect_crystal": -1.31}]}, "−1": {"guest": 2.59, "atom_that_it_replaces": 2.53, "nearest_neighbours": [{"element": "O", "count": 6, "in_the_perfect_crystal": -1.31}]}}}, "second_code": {"method": "Our DFT code repeated the stable states in r²SCAN as single points on VASP's structures and spins, with its own PAW files and its own energies of the elements. It then searched each for a lower electronic state, with the spin free and the atoms held. The structures, the band edges, any change in a larger supercell and any hydrogen-like estimate are taken from the first calculation, so those aren't checked.", "levels_above_valence_band": {"(+1/0)": {"VASP_eV": 0.53, "dft_eV": 0.61, "difference_as_percent_of_the_gap": 2.4}, "(0/−1)": {"VASP_eV": 1.26, "dft_eV": 1.26, "difference_as_percent_of_the_gap": 0.0}}, "formation_energy_from_the_elements_in_mid_gap": {"VASP_eV": -2.18, "dft_eV": -2.0, "difference_as_percent": 8.3}, "search_by_charge": {"+1": "It found no state more than 0.05 eV lower.", "0": "It found no state more than 0.05 eV lower.", "−1": "It found no state more than 0.05 eV lower."}}, "g0w0": {"method": "Our DFT code ran G₀W₀ from r²SCAN, without spin–orbit coupling, on the host's own cell, with a k-mesh of 3×3×2, and on the defect's closed shells, with the supercell's 112 sites and one k-point. A closed shell's quasiparticle gives the level with the atoms held, and our own code corrects that for the cell's size, taking its charge as a point. VASP's energy of the relaxation that follows is added where an electron leaves, and subtracted where one arrives. A level that takes several electrons at once is the mean of its steps. These levels weren't converged in the cell's size or checked against measurements, and a d or f level can depend strongly on the functional from which G₀W₀ starts.", "host's_gap_eV": 3.85, "levels": {"(0/−1)": {"r²SCAN's_level_as_percent_of_HSE06's_gap": 39, "G₀W₀'s_level_above_its_valence_band_eV": 0.88, "as_percent_of_its_gap": 23, "steps": [{"from_charge": -1, "to_charge": 0, "G₀W₀'s_level_with_the_atoms_held_eV": 0.56, "r²SCAN's_relaxation_energy_eV": 0.34, "change_in_a_larger_supercell_eV": -0.02}]}}}}, "HSE06": {"method": {"name": "HSE06 supercell at one k-point, with the atoms relaxed from where r²SCAN left them after a search in PBEsol, and also from where the other hybrid did, and corrected for its size, with r²SCAN's changes of energy in a larger supercell of 280 atoms", "program": "Our DFT code, after the semilocal runs in VASP 6.6.1, with our own scripts for the search, the relaxations and the size correction", "known_error": "As it's run here, 22 levels of single acceptors were 0.12 eV from measured ones on average, or 29% of their mean depth. It gave no value for 2 more, which may be the harder ones. The tests of the method as it's run here weren't blind: the calculation, and our rules for which values count, were refined after results on those cases had been seen, though nothing was fitted to them."}, "values": {"host_band_gap_eV": 3.31, "stable_charges": [1, -1], "transition_levels": [{"charges": "+1/-1", "above_valence_band_eV": 1.02, "below_conduction_band_eV": 2.29}], "further_charges_may_be_stable": true}}, "DD-RSH-CAM": {"method": {"name": "DD-RSH-CAM supercell at one k-point, with the atoms relaxed from where r²SCAN left them after a search in PBEsol, and also from where the other hybrid did, and corrected for its size, with r²SCAN's changes of energy in a larger supercell of 280 atoms", "program": "Our DFT code, after the semilocal runs in VASP 6.6.1, with our own scripts for the search, the relaxations and the size correction", "known_error": "As it's run here, 20 levels of single acceptors were 0.53 eV from measured ones on average, or 122% of their mean depth, and mostly too deep. We count that as a miss. It gave no value for 4 more, which may be the harder ones. The tests of the method as it's run here weren't blind: the calculation, and our rules for which values count, were refined after results on those cases had been seen, though nothing was fitted to them."}, "values": {"host_band_gap_eV": 4.78, "stable_charges": [1, -1], "transition_levels": [{"charges": "+1/-1", "above_valence_band_eV": 2.15, "below_conduction_band_eV": 2.63}], "further_charges_may_be_stable": true}}}, "formation_energy_from_the_elements_in_mid_gap": {"about": "The guest comes from its element at 0 K, and any atom that it replaces returns to its own, so no compound limits their chemical potentials. The Fermi level is in the middle of HSE06's gap, and each method has its own lowest charge there. The elements have r²SCAN's structures and magnetic orders in each method, but for weak moments and moves worth under 0.05 eV, and any change that r²SCAN found in a larger supercell is added in each. Unless it's noted otherwise, the r²SCAN and rev-vdW-DF2 values are VASP's, shifted by our DFT code's difference from it on single points in r²SCAN. The HSE06 value comes from the same code and supercells as its levels, with no dispersion forces. The rev-vdW-DF2 value comes from single points in VASP on r²SCAN's structures and spins, at each charge within 0.5 eV of the lowest in r²SCAN. HSE06's and rev-vdW-DF2's formation energies haven't been checked against measurements.", "r²SCAN": {"program": "VASP, shifted towards our DFT code", "charge": -1, "energy_eV": -2.0}, "HSE06": {"program": "our DFT code", "charge": -1, "energy_eV": -2.07, "by_charge_with_fermi_level_at_valence_band_top_eV": {"+1": -2.46, "−1": -0.41}}, "rev-vdW-DF2": {"program": "VASP, shifted towards our DFT code", "charge": -1, "energy_eV": -2.16}, "agreement": {"on_the_sign": "they agree", "spread_eV": 0.16, "spread_as_percent_of_the_mean_size": 8}}, "explaining_quantities": {"about": "These are for the first supercell, and the charges that came out stable, except those whose energy is only an estimate. Each functional relaxes from the last one's structure, and stops once it's predicted to gain under 8 meV more (16 in r²SCAN, after its first step), so distances may be a few hundredths of an Å off its own minimum, or still the last one's. One k-point can split bonds that should be equal, by as much as 6% for a soft centre in a narrow gap, and so a splitting of that size doesn't show a real distortion. A guest's move off its site may be false too. Orbitals are Kohn–Sham ones at the supercell's one k-point, which misses the band edges, and count from that functional's own valence-band top with no correction for the cell's charge, so they aren't transition levels. The nearest atoms needn't all be bonded.", "host_band_edges_on_r²SCAN's_structure_with_the_mean_potentials_aligned": {"r²SCAN": {"valence_band_top_eV": 0.0, "conduction_band_bottom_eV": 2.01}, "HSE06": {"valence_band_top_eV": -0.96, "conduction_band_bottom_eV": 2.31}}, "host_static_permittivity_in_r²SCAN_principal_values": [10.9, 10.9, 10.9], "r²SCAN": {"moments_and_shares": "within VASP's atomic spheres", "nearest_atoms_of_the_replaced_atom_Å": {"O": [2.04, 2.04, 2.08, 2.08, 2.11, 2.11]}, "by_charge": {"+1": {"nearest_atoms_Å": {"O": [1.85, 1.85, 1.93, 1.93, 1.95, 1.95]}, "guest_off_its_site_Å": 0.27, "largest_move_of_a_host_atom_Å": 0.75, "the_cell's_moment_μB": 0, "highest_filled_orbital": {"eV": -0.05, "percent_on_the_guest": 0}, "lowest_empty_orbital": {"eV": 2.69, "percent_on_the_guest": 0}}, "0": {"nearest_atoms_Å": {"O": [1.91, 1.91, 1.94, 1.94, 1.97, 1.97]}, "guest_off_its_site_Å": 0.07, "largest_move_of_a_host_atom_Å": 0.18, "the_cell's_moment_μB": 1, "moment_on_the_guest_μB": 0.0, "highest_filled_orbital": {"eV": 0.0, "percent_on_the_guest": 0}, "lowest_empty_orbital": {"eV": 0.1, "percent_on_the_guest": 0}}, "-1": {"nearest_atoms_Å": {"O": [1.89, 1.89, 1.95, 1.95, 2.0, 2.0]}, "guest_off_its_site_Å": 0.02, "largest_move_of_a_host_atom_Å": 0.16, "the_cell's_moment_μB": 0, "highest_filled_orbital": {"eV": 0.28, "percent_on_the_guest": 0}, "lowest_empty_orbital": {"eV": 2.81, "percent_on_the_guest": 0}}}}, "HSE06": {"moments_and_shares": "Hirshfeld's and Voronoi's, in our DFT code", "nearest_atoms_of_the_replaced_atom_Å": {"O": [2.03, 2.03, 2.07, 2.07, 2.1, 2.1]}, "by_charge": {"+1": {"nearest_atoms_Å": {"O": [1.94, 1.94, 1.95, 1.95]}, "guest_off_its_site_Å": 0.26, "largest_move_of_a_host_atom_Å": 0.77, "the_cell's_moment_μB": 0, "highest_filled_orbital": {"eV": -0.03, "percent_on_the_guest": 0}, "lowest_empty_orbital": {"eV": 4.0, "percent_on_the_guest": 0}}, "-1": {"nearest_atoms_Å": {"O": [1.9, 1.9, 1.96, 1.96, 2.01, 2.01]}, "guest_off_its_site_Å": 0.0, "largest_move_of_a_host_atom_Å": 0.14, "the_cell's_moment_μB": 0, "highest_filled_orbital": {"eV": 0.3, "percent_on_the_guest": 0}, "lowest_empty_orbital": {"eV": 4.11, "percent_on_the_guest": 0}}}}, "DD-RSH-CAM": {"moments_and_shares": "Hirshfeld's and Voronoi's, in our DFT code", "nearest_atoms_of_the_replaced_atom_Å": {"O": [2.01, 2.02, 2.06, 2.06, 2.09, 2.09]}, "by_charge": {"+1": {"nearest_atoms_Å": {"O": [1.84, 1.84, 1.93, 1.93, 1.93, 1.93]}, "guest_off_its_site_Å": 0.25, "largest_move_of_a_host_atom_Å": 0.77, "the_cell's_moment_μB": 0, "highest_filled_orbital": {"eV": 0.0, "percent_on_the_guest": 0}, "lowest_empty_orbital": {"eV": 5.48, "percent_on_the_guest": 0}}, "-1": {"nearest_atoms_Å": {"O": [1.89, 1.89, 1.95, 1.95, 2.01, 2.01]}, "guest_off_its_site_Å": 0.0, "largest_move_of_a_host_atom_Å": 0.14, "the_cell's_moment_μB": 0, "highest_filled_orbital": {"eV": 0.36, "percent_on_the_guest": 0}, "lowest_empty_orbital": {"eV": 5.61, "percent_on_the_guest": 0}}}}}, "structure": {"host": {"relaxed_in": "r²SCAN", "relaxed_by": "our DFT code", "cell": {"a": 6.133, "c": 8.615}, "sites": [["Zn", "4a", 0, 0.225, 0], ["Zn", "4c", 0.2538, 0.2538, 0.375], ["Sn", "4b", 0.5, 0.2339, 0], ["O", "8d", 0.0103, 0.2554, 0.7561], ["O", "8d", 0.2574, 0.4776, 0.9901]], "starting_structure": "a calculated one from the Alexandria database"}, "defect_in_r²SCAN": {"supercell_vectors_Å": [[6.133, 6.133, -8.615], [6.133, -6.133, -8.615], [-6.133, 6.133, -8.615]], "the_16_nearest_atoms_from_the_guest_by_charge_Å": {"+1": [["O", -1.45, 1.15, -0.05], ["O", 1.45, 1.15, 0.06], ["O", 0.11, -0.09, 1.92], ["O", -0.1, -0.09, -1.92], ["O", 0.77, -1.79, -0.01], ["O", -0.77, -1.8, 0.02], ["Sn", -1.58, 1.36, -2.14], ["Sn", 1.58, 1.36, 2.15], ["Zn", -3.11, -0.13, -0.03], ["Zn", 3.11, -0.13, 0.03], ["Zn", -1.53, -1.67, -2.16], ["Zn", 1.54, -1.67, 2.16], ["Zn", 1.52, 2.85, -1.08], ["Zn", -1.52, 2.85, 1.08], ["Zn", -1.47, -0.14, 3.19], ["Zn", 1.47, -0.14, -3.19]], "0": [["O", 1.37, -1.33, 0.01], ["O", -1.37, -1.33, -0.01], ["O", 0.1, 0.07, 1.94], ["O", -0.1, 0.07, -1.94], ["O", -1.41, 1.37, -0.05], ["O", 1.41, 1.37, 0.05], ["Zn", 2.99, -0.09, -0.03], ["Zn", -2.99, -0.09, 0.03], ["Zn", 1.59, -1.48, 2.1], ["Zn", -1.59, -1.48, -2.1], ["Sn", 1.58, 1.54, 2.12], ["Sn", -1.58, 1.54, -2.12], ["Zn", 1.46, 0.06, -3.18], ["Zn", -1.46, 0.06, 3.18], ["Zn", -1.5, -2.99, 1.05], ["Zn", 1.5, -2.99, -1.05]], "-1": [["O", 1.38, -1.3, 0.02], ["O", -1.38, -1.3, -0.02], ["O", -0.1, 0.12, -1.95], ["O", 0.1, 0.12, 1.95], ["O", 1.41, 1.42, 0.05], ["O", -1.41, 1.42, -0.05], ["Zn", -2.97, -0.08, 0.04], ["Zn", 2.98, -0.08, -0.04], ["Zn", 1.6, -1.44, 2.07], ["Zn", -1.6, -1.44, -2.07], ["Sn", -1.57, 1.58, -2.09], ["Sn", 1.57, 1.59, 2.09], ["Zn", 1.49, -2.93, -1.03], ["Zn", -1.48, -2.93, 1.03], ["Zn", -1.46, 0.1, 3.17], ["Zn", 1.47, 0.1, -3.17]]}}}, "notes": {"on all the methods": ["Charges from +1 to −1 were calculated, in a supercell of 112 atoms whose images lie 12.2 Å apart. There, at one mean-value k-point, away from Γ, VASP relaxed 40 defect structures with PBEsol, and then, with r²SCAN, the best at each charge that the defect held. A relaxation stops, often at its first step in the second functional, once it is predicted to gain under 4 meV more in the first or 8 meV in the second (16 after its first step), and that gain is counted. One that runs out of steps may have up to 50 meV left. The size correction (after Kumagai and Oba) uses a static permittivity of 10.9. Of the structures in PBEsol, 20 began from random distortions, at charges of +1, 0 and −1, and ten of these came to no usable end. Where PBEsol left other forms near the best there, the lowest few were relaxed in r²SCAN too. That stage found no clearly lower state that is counted.", "The search didn't go past a charge of +1, at which two O are bonded to each other. Such a state can often take a further hole, so a higher charge may be stable.", "This Al has no valence electron left to give once the defect's charge is −1, so at +1 the further holes are on the host's atoms.", "Only the nearest neighbours are listed, so longer bonds may be left out.", "Every value leaves out spin–orbit coupling, which in r²SCAN hardly changes the host's gap.", "The host was relaxed with its symmetry kept. On a coarser k-mesh that both codes took, VASP's gap with the supercell's PAW files differs from our DFT code's in HSE06 by −0.052 eV (−1.6%), and in DD-RSH-CAM by −0.070 eV (−1.5%). The conduction-band bottom is set by our DFT code's gap, so depths below it from VASP's cells would change by as much against VASP's own.", "DD-RSH-CAM's share of exact exchange comes from the electronic permittivity in r²SCAN, and wasn't made self-consistent. Fitted to the screening in the random-phase approximation on r²SCAN's bands, its inverse range is 1.46 Å⁻¹.", "The search can still miss a lower structure. In 91 settled defects of a random sample, twelve further random starting structures at each charge that they held lowered the least energy at some Fermi level by over 0.1 eV in 11, in r²SCAN's first supercell. The median of those falls was 0.4 eV (17% of the gap), and the largest 1.9 eV. Counting unstable charges too, 27 of 424 states fell by over 0.1 eV. This record's values include no such further random structures.", "To scale any error here, 0.1 eV is 3.1% of this crystal's gap in HSE06. The tests and other runs of ours that the methods' notes cite mostly used earlier builds of the programs."], "on r²SCAN": ["Aligned by the mean electrostatic potential, HSE06's valence-band top lies 0.96 eV below r²SCAN's, and its conduction-band bottom 0.30 eV above r²SCAN's, whose gap is 2.01 eV with the supercell's settings. Unless it is said below, a deep level stays put while those edges move, so its depth changes by that edge's shift.", "With r²SCAN, VASP also relaxed the states that are stable or nearly so in a larger supercell, of 280 atoms whose images lie 16.2 Å apart, and corrected them likewise. That changed their energies by −0.01 eV at +1, −0.02 eV at 0, +0.01 eV at 0 with the hole trapped, +0.01 eV at 0 with the hole trapped in another way and −0.04 eV at −1. The results include those changes, while the structures and the relaxation that follows a capture are the first cell's. Any other charge takes the change of the nearest one that was repeated without a trapped carrier. Counting from the valence-band top, the first cell alone gave (+1/0) at 0.54 eV; (0/−1) at 1.28 eV.", "At a charge of −1, it has 6 O at 1.89 to 2.00 Å, where Sn had 6 O at 2.03 to 2.11 Å. At a charge of 0, with one unpaired electron and 40% of the atoms' spin on two O, it has 6 O at 1.91 to 1.97 Å, where Sn had 6 O at 2.03 to 2.11 Å. At a charge of +1, it has 6 O at 1.85 to 1.95 Å, where Sn had 6 O at 2.03 to 2.11 Å, and lies 0.3 Å off the site, and 2 O atoms have moved 0.7 Å off their sites, and two O have formed a bond of 1.54 Å.", "These energies put the crystal 7 meV per atom above its competing phases of other formulas, which is within the functional's error, so it is taken as level with them, which narrows the chemical potentials' range or fixes them.", "The following capture's numbers are only for information, and aren't settled, since its level may in truth be shallow. At a charge of 0 the defect can capture an electron from the conduction-band bottom, which frees 2.01 eV. The atoms then move, by 1.0 amu^½ Å in mass-weighted distance, and give 0.41 eV to phonons, so the emission peaks at 1.60 eV. Of that relaxation, 0.25 eV is the correction for the cell's size, mostly for the ions' polarisation beyond it. The motion and its forces are only those within the cell. By the forces that set off that motion, the phonons' mean energy is 59 meV, and so the Huang–Rhys factor is 7.0. That makes the band 0.37 eV wide at half its height in the cold, and 0.41 eV at 300 K. The two states' parabolas cross 1.6 eV up, which is the classical barrier to capture without light. Any error in HSE06's gap passes into these energies.", "O₂ is taken as no richer than at 1000 K and 1 bar, and all else is at 0 K. With the Fermi level less than 0.19 eV below the conduction-band bottom its energy is below zero, so it would form until it had pushed the Fermi level back.", "The level (+1/0) lies inside r²SCAN's own valence band, and would leave the gap if it moved with that edge to HSE06's. The depth of the level (0/−1) is nearly all the valence-band top's move to HSE06's and the size correction, so it may in truth be shallow. By this method, the last hole at a charge of +1 is bound hardly more deeply, if at all, than one that traps itself in the perfect crystal, which gains 0.42 eV with its self-interaction avoided. So it may belong or pass to the host, and that charge may not be stable. HSE06 often makes so wide a gap too narrow, by a few tenths of an eV or, in the widest, by over 2 eV, so levels may lie further from one edge or both than is given, and one just inside the true gap may be missed. The edges' error also passes into the formation energies of charged states, and of those with a shallow or localised carrier.", "The chemical potentials rest on energies at 0 K in r²SCAN, by our DFT code, of the elements, the host and any competing phases, each relaxed within its symmetry and searched for lower magnetic states in small cells. Those phases were picked from lists of known and predicted crystals by earlier calculations and learned potentials' estimates, so one may have been missed. Unmeasured cells that seem to be only the host with a little of the guest weren't counted.", "Between the charges +1 and 0 this Al's Bader charge changes by only 0.01 e, so the carriers that make that difference probably lie mostly on the host's atoms.", "Between the charges 0 and −1 this Al's Bader charge changes by only 0.01 e, so the carriers that make that difference probably lie mostly on the host's atoms."], "on HSE06": ["Our DFT code then relaxed the perfect cell and five of the defect's structures in HSE06, on the same lattice. The perfect cell's atoms moved by up to 0.02 Å, which gained 0.13 eV, and the defect's structures were given the same moves beforehand. The valence-band top and the gap of 3.31 eV are HSE06's by our DFT code for the crystal's own cell, whose atoms were relaxed likewise, but on a k-mesh and with its symmetry kept. That widened the gap by 0.04 eV.", "At each structure's end our DFT code searched for a lower electronic state, with the net spin free. The atoms were held in that search, so it can miss a state that is lower only once they have moved. For the states that count it found none more than 0.03 eV lower.", "At a charge of 0 the defect was also relaxed from the structure and spin that it has in DD-RSH-CAM, which gave no clearly lower state that it holds tightly.", "With r²SCAN, VASP also relaxed the states that are stable or nearly so in a larger supercell, of 280 atoms whose images lie 16.2 Å apart, and corrected them likewise. That changed their energies by −0.01 eV at +1, −0.02 eV at 0 and −0.04 eV at −1. HSE06 wasn't run in that cell, and its energies at those charges are given the same changes. Any other charge takes the change of the nearest one that was repeated without a trapped carrier. Where its own hole is spread and not trapped, that state takes the change of the one without it.", "As the Fermi level rises through the gap, the defect's charge goes from +1 to −1. (+1/−1) lies 1.02 eV above the valence-band top and 2.29 eV below the conduction-band bottom. It takes more than one electron at once (negative U), and there the charge 0 lies 0.19 eV higher.", "Counting from the valence-band top, the study from r²SCAN's energies, in HSE06's gap of 3.27 eV on r²SCAN's structure, has (+1/0) at 0.53 eV; (0/−1) at 1.26 eV.", "At a charge of −1, it has 6 O at 1.90 to 2.01 Å, where Sn had 6 O at 2.02 to 2.10 Å.", "The defect's own relaxation in HSE06 gained 0.05 eV at +1, 0.15 eV at 0 and 0.03 eV at −1.", "The following capture's numbers are only for information, and aren't settled, since one of its two states isn't counted as stable. At a charge of 0 the defect can capture an electron from the conduction-band bottom, which frees 2.48 eV. Of that relaxation, 0.29 eV is the correction for the cell's size, mostly for the ions' polarisation beyond it. The motion and its forces are only those within the cell. By the forces that set off that motion, the phonons' mean energy is 57 meV, and so the Huang–Rhys factor is 19. That makes the band 0.58 eV wide at half its height in the cold, and 0.65 eV at 300 K. The two states' parabolas cross 0.46 eV up, which is the classical barrier to capture without light. Any error in HSE06's gap passes into these energies. This capture is at the level (0/−1), 0.83 eV above the valence-band top and 2.48 eV below the conduction-band bottom. That isn't among the levels above, since the state at a charge of 0 misses being stable by 0.19 eV where it comes nearest. In that state, with one unpaired electron and 80% of the atoms' spin on two O, it has 6 O at 1.91 to 1.95 Å, where Sn had 6 O at 2.02 to 2.10 Å.", "HSE06 often makes so wide a gap too narrow, by a few tenths of an eV or, in the widest, by over 2 eV, so levels may lie further from one edge or both than is given, and one just inside the true gap may be missed."], "on DD-RSH-CAM": ["Our DFT code then relaxed the perfect cell and five of the defect's structures in DD-RSH-CAM, on the same lattice. The perfect cell's atoms moved by up to 0.04 Å, which gained 0.55 eV, and the defect's structures were given the same moves beforehand. The valence-band top and the gap of 4.78 eV are DD-RSH-CAM's by our DFT code for the crystal's own cell, whose atoms were relaxed likewise, but on a k-mesh and with its symmetry kept. That widened the gap by 0.08 eV. DD-RSH-CAM's share of exact exchange falls from 100% at short range to 24% at long range, which is the inverse of the crystal's electronic permittivity, and is half way between at 0.3 Å.", "At each structure's end our DFT code searched for a lower electronic state, with the net spin free. The atoms were held in that search, so it can miss a state that is lower only once they have moved. For the states that count it found none more than 0.03 eV lower.", "At a charge of 0 the defect was also relaxed from the structure and spin that it has in HSE06, which gave no clearly lower state that it holds tightly.", "With r²SCAN, VASP also relaxed the states that are stable or nearly so in a larger supercell, of 280 atoms whose images lie 16.2 Å apart, and corrected them likewise. That changed their energies by −0.01 eV at +1, −0.02 eV at 0 and −0.04 eV at −1. DD-RSH-CAM wasn't run in that cell, and its energies at those charges are given the same changes. Any other charge takes the change of the nearest one that was repeated without a trapped carrier. Where its own hole is spread and not trapped, that state takes the change of the one without it.", "As the Fermi level rises through the gap, the defect's charge goes from +1 to −1. (+1/−1) lies 2.15 eV above the valence-band top and 2.63 eV below the conduction-band bottom. It takes more than one electron at once (negative U), and there the charge 0 lies 0.10 eV higher.", "Counting from the valence-band top, the study from r²SCAN's energies, in HSE06's gap of 3.3 eV, has (+1/0) at 0.53 eV; (0/−1) at 1.26 eV. That puts (+1/0) 2.74 eV and (0/−1) 2.01 eV below HSE06's conduction-band bottom.", "At a charge of −1, it has 6 O at 1.89 to 2.01 Å, where Sn had 6 O at 2.01 to 2.09 Å. At a charge of +1, it has 6 O at 1.84 to 1.93 Å, where Sn had 6 O at 2.01 to 2.09 Å, and lies 0.3 Å off the site, and 2 O atoms have moved 0.8 Å off their sites, and two O have formed a bond of 1.47 Å.", "The defect's own relaxation in DD-RSH-CAM gained 0.07 eV at +1, 0.59 eV at 0 and 0.04 eV at −1.", "The following capture's numbers are only for information, and aren't settled, since one of its two states isn't counted as stable. At a charge of 0 the defect can capture an electron from the conduction-band bottom, which frees 2.73 eV. The atoms then move, by 3.5 amu^½ Å in mass-weighted distance, and give 1.64 eV to phonons, so the emission peaks at 1.09 eV. Of that relaxation, 0.30 eV is the correction for the cell's size, mostly for the ions' polarisation beyond it. The motion and its forces are only those within the cell. By the forces that set off that motion, the phonons' mean energy is 49 meV, and so the Huang–Rhys factor is 34. That makes the band 0.66 eV wide at half its height in the cold, and 0.78 eV at 300 K. The two states' parabolas cross 0.18 eV up, which is the classical barrier to capture without light. Any error in DD-RSH-CAM's gap passes into these energies. This capture is at the level (0/−1), 2.05 eV above the valence-band top and 2.73 eV below the conduction-band bottom. That isn't among the levels above, since the state at a charge of 0 misses being stable by 0.10 eV where it comes nearest. In that state, with one unpaired electron and 83% of the atoms' spin on one O, it has 6 O at 1.88 to 2.00 Å, where Sn had 6 O at 2.01 to 2.09 Å.", "In our tests on oxides of Zn, Cd or main-group metals, DD-RSH-CAM's gap was usually wider than the measured one, in nine of them by 0.7 eV on average. So this gap may be too wide, and levels may lie nearer one edge or both than is given."]}, "run_times": ["HSE06 single point, with a search for lower states, in our DFT code (112 atoms): 18 s on one H100.", "HSE06 relaxation, with a search for lower states, in our DFT code (112 atoms): 21 s on one H200.", "HSE06 band edges of the host in our DFT code (28 atoms): 30 s on 16 vCPUs (AMD EPYC).", "HSE06 relaxation of the host's own cell in our DFT code (28 atoms): 87 s on 8 vCPUs (AMD EPYC).", "HSE06 band edges of the host in our DFT code (28 atoms): 61 s on 8 vCPUs (AMD EPYC).", "HSE06 relaxation, with a search for lower states, in our DFT code, 5 runs (112 atoms): 415 to 3,584 s each on 16 vCPUs (AMD EPYC, Intel Xeon).", "DD-RSH-CAM single point, with a search for lower states, in our DFT code, 2 runs (112 atoms): 288 to 419 s each on 16 vCPUs (AMD EPYC, Intel Xeon).", "DD-RSH-CAM relaxation, with a search for lower states, in our DFT code, 6 runs (112 atoms): 544 to 4,622 s each on 16 vCPUs (AMD EPYC, Intel Xeon).", "DD-RSH-CAM band edges of the host in our DFT code (28 atoms): 41 s on 16 vCPUs (AMD EPYC).", "DD-RSH-CAM relaxation of the host's own cell in our DFT code (28 atoms): 169 s on 8 vCPUs (Intel Xeon).", "DD-RSH-CAM band edges of the host in our DFT code (28 atoms): 123 s on 8 vCPUs (AMD EPYC).", "HSE06 single point, with a search for lower states, in our DFT code (112 atoms): 159 s on 16 vCPUs (AMD EPYC).", "HSE06 single point of a reference in our DFT code, 2 runs (1 to 2 atoms): 11 to 22 s each on 8 vCPUs (AMD EPYC).", "r²SCAN single point, with a search for lower states, in our DFT code, 4 runs (112 atoms): 63 to 94 s each on 16 vCPUs (AMD EPYC, Intel Xeon).", "r²SCAN single point of a reference in our DFT code, 2 runs (1 to 2 atoms): 3 s each on 8 vCPUs (AMD EPYC).", "G₀W₀ of the host in our DFT code (28 atoms): 31 s on 16 vCPUs (AMD EPYC).", "G₀W₀ of a doped supercell in our DFT code (112 atoms): 141 s on 16 vCPUs (AMD EPYC)."]}